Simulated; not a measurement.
{"formula": "Sr2Sn(OH)8", "space_group": "P2_1/c", "property": "large polarons", "method": {"name": "r²SCAN, by Fröhlich's model and Feynman's solution of it, from the band masses, the Born charges and the vibrations at Γ", "program": "dft", "known_error": "In our tests on six simple semiconductors and halides, the electrons' coupling lay within 20% of the value that follows from measurements in five (listed by Devreese, arXiv:cond-mat/0004497) and was half of it in CuCl (whose measured phonon we took from memory), and holes, edges of d or f bands and compounds of Pb, Bi or Po weren't tested."}, "notes": ["Spin–orbit coupling is left out. Where an edge is made of the levels of Sn, other than s levels, it can change that carrier's mass severalfold, and the other values change with the mass.", "Masses are in electron masses, at the polar phonons' energy from each band edge, and α is the Fröhlich coupling. The model leaves out short-range forces, which can trap a carrier whatever its α.", "Here k is in the reciprocal vectors of the cell that is given.", "The remaining notes are on the crystal's structure and ground state.", "The gap in r²SCAN is typically 20 to 30% too narrow, by our tests."], "caution": "The crystal's structure or ground state is in some doubt; see the notes after the results.", "values": {"electron_frohlich_coupling": 2.75, "electron_polaron_binding_meV": 151, "electron_polaron_mass_m_e": 0.81, "hole_frohlich_coupling": null, "hole_polaron_binding_meV": null, "hole_polaron_mass_m_e": null, "mean_longitudinal_polar_phonon_meV": 53}, "structure": {"cell": {"a": 5.998, "b": 11.065, "c": 6.102, "beta": 112.88}, "sites": [["Sr", "4e", 0.2738, 0.1294, 0.6044], ["Sn", "2a", 0, 0, 0], ["O", "4e", 0.0159, 0.1723, 0.8702], ["O", "4e", 0.1175, 0.5605, 0.2442], ["O", "4e", 0.3524, 0.0268, 0.2402], ["O", "4e", 0.4435, 0.7267, 0.4706], ["H", "4e", 0.144, 0.6997, 0.7365], ["H", "4e", 0.2397, 0.6241, 0.3257], ["H", "4e", 0.3624, 0.7416, 0.0673], ["H", "4e", 0.4231, 0.0858, 0.1686]], "relaxed_in": "r²SCAN", "starting_structure": "a measured one from the Crystallography Open Database"}, "ground_state": {"method": "r²SCAN", "program": "dft", "energy_above_hull_meV_per_atom": 0, "magnetic_order": "none"}, "notes_on_the_results": {"notes": ["ε∞ is 2.78 and ε₀ is 8.47, and 1/ε∞ − 1/ε₀, as a mean over directions, is 0.241. The longitudinal polar modes that screen most lie between 24 and 112 meV. One mean stands for them only roughly.", "Electrons, at Γ: the conductivity mass is 0.46, and α uses ⟨√m⟩² = 0.45. Summed over the polar modes, α is 2.75, and with a mean phonon of 53 meV the length √(ħ/2mω) is 12.6 Å. The polaron is bound by 151 meV, and its mass is 0.81.", "Holes, at a point near k = (0.07, 0, −0.04): the conductivity mass is 8.2, and α uses ⟨√m⟩² = 8.9, over 2 bands. Summed over the polar modes, α is 12.15, and with a mean phonon of 53 meV the length √(ħ/2mω) is 2.8 Å. The polaron is bound by 982 meV, and its mass is 3600. With the band's anisotropy, the coupling adds to the polaron's mass, to first order, as α = 15.22 would in a round band. The bands' mixing, which is left out, would make the polaron heavier. By direction and band, the masses run from about 3.3 to 51 or more, so one mass stands for them only roughly. The polaron's binding and mass are unsure, since so strongly coupled a carrier may well trap itself and hop, which a large polaron's model doesn't describe. Many carriers would lie further from the edge than the band was followed, so the conductivity mass and the polaron's mass are rough. None of these numbers for the holes counts as a value, since in some directions their band turns back short of the energy at which its mass is fitted, so that the fitted masses jump from one direction to the next.", "Each band within 0.12 eV of an edge is calculated out to 0.4 Å⁻¹ from it, and interpolated smoothly between the calculated directions. The conductivity mass is from the carriers' mean squared speed in those bands, by Boltzmann's weights. Their kT is set to two fifths of the phonons' energy, so that a parabolic band's current would be carried at that energy.", "For the coupling and the range of masses, a band is taken as a parabola in each direction, which understates α and the polaron's mass where it flattens further out. Where it doesn't reach the phonons' energy, the parabola is fitted where it comes nearest to that, and is rough. In the coupling, a split-off band counts by its Boltzmann factor at 300 K, or is left out if it's over 0.04 eV away and flat in some direction. A polaron's mass is the conductivity mass times the factor that Feynman's whole solution gives for the ellipsoid that best fits its band.", "The remaining notes are on the crystal's structure and ground state.", "Learned potentials relaxed some other structures of this formula and put them higher, and DFT didn't calculate them, so one may still be lower."]}, "run_times": {"this_property": ["r²SCAN DFPT Γ-point phonons, permittivity and Born charges with their ground state (38 atoms, 24 k-points, further k-points of its own for the field's response): 2.3 min on 16 vCPUs (Intel Xeon).", "r²SCAN single point with band energies, 2 runs (38 atoms, 24 k-points): 31 s (bands at 105 k-points) and 43 s (bands at 197 k-points) on 16 vCPUs (Intel Xeon).", "r²SCAN single point with band energies (38 atoms, 24 k-points, bands at 1 k-point): 25 s on 4 vCPUs (Intel Xeon).", "Together these used 59 vCPU-minutes."]}}